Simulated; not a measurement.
{"formula": "Na4Tb3YSe8", "space_group": "R-3m", "property": "band gap", "method": {"name": "HSE06, without phonons or spin–orbit coupling", "program": "our DFT code", "known_error": "In our tests on six semiconductors with 4f electrons in the core, HSE06's gap was narrower than the measured one, mostly an edge of absorption, by 0.35 eV on average and by up to 0.6."}, "notes": ["Whether the gap is direct is left open, since the calculated cell is nearly 4 copies of a smaller one, whose bands it folds together.", "Real 4f levels can lie within the gap, and absorb light below it.", "The remaining notes are on the crystal's structure and ground state.", "Tb is calculated as trivalent, with its 4f electrons held in the core, so their moment and levels are left out. Its PAW file is pslibrary's, regenerated with an added f projector that was set by agreement with VASP."], "values": {"band_gap_eV": 2.61, "gap_type": null, "least_direct_gap_eV": null}, "structure": {"cell": {"a": 8.238, "c": 20.604}, "sites": [["Na", "3a", 0, 0, 0], ["Na", "9e", 0.5, 0, 0], ["Tb", "9d", 0.5, 0, 0.5], ["Y", "3b", 0, 0, 0.5], ["Se", "6c", 0, 0, 0.2446], ["Se", "18h", 0.1664, 0.8336, 0.5779]], "relaxed_in": "r²SCAN+rVV10", "starting_structure": "a calculated one from the Alexandria database"}, "ground_state": {"method": "r²SCAN+rVV10", "program": "our DFT code", "energy_above_hull_meV_per_atom": 0, "band_gap_eV": 2.16, "magnetic_order_without_4f_moments": "none"}, "run_times": {"this_property": ["Our DFT code, HSE06 single point with band energies (16 atoms, 3×3×3 k-mesh, bands at 2 k-points): 2.5 min on 16 vCPUs (Intel Xeon)."]}}